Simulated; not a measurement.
{"formula": "AuAlSe2", "space_group": "P4_2/m", "property": "Seebeck coefficient against doping and temperature", "of": {"carriers": "electrons"}, "method": {"name": "Boltzmann equation at a constant relaxation time, on r²SCAN's bands with spin–orbit coupling and without rVV10", "program": "The DFT code and BoltzTraP2 26.3.1", "known_error": "In our only tests with gaps over 1 eV in r²SCAN, on three oxides and TiCoSb, whose gaps reach 2.2 eV, it fell short of all 14 measured coefficients, typically by a third."}, "notes": ["BoltzTraP2 interpolated the bands from 376 k-points that symmetry leaves distinct, and misses further points near the edges by about 1 meV.", "Each mass is that of one parabolic band with as many electrons and the same conductivity or Seebeck coefficient.", "The values without an axis are for grains of all orientations side by side.", "While one sign of carrier conducts, the coefficient depends on how the relaxation time changes with energy, and not on its length. The second set of values has scattering in proportion to the density of states, which in doped crystals missed measurements by more, nearly always falling short, and sometimes had the wrong sign.", "Doping only moves the Fermi level in the static crystal's bands, which is crude at 10²¹ per cm³. Phonon drag and polarons are left out, and whether the crystal can be so doped or so heated isn't calculated.", "The remaining notes are on the crystal's structure and ground state.", "The gap in r²SCAN+rVV10 is typically 20 to 30% too narrow, by our tests.", "With spin–orbit coupling a gap in r²SCAN+rVV10 is usually too narrow, so it needn't be nearer the real one than the gap without."], "caution": "Some of these results are doubtful; see the notes after them.", "structure": {"cell": {"a": 5.921, "c": 6.271}, "sites": [["Au", "2c", 0, 0.5, 0], ["Al", "2e", 0, 0, 0.25], ["Se", "4j", 0.2571, 0.18, 0]], "relaxed_in": "r²SCAN+rVV10", "starting_structure": "a calculated one from the Open Quantum Materials Database"}, "values": {"net_doping_per_cm3": [1e+18, 1e+19, 1e+20, 1e+21], "seebeck_coefficient_microvolt_per_K": {"300 K": [-566, -370, -187, -62], "600 K": [-667, -469, -276, -111], "900 K": [-722, -524, -328, -147]}, "seebeck_coefficient_with_scattering_by_density_of_states_microvolt_per_K": {"300 K": [-486, -292, -128, -45], "600 K": [-609, -412, -225, -82], "900 K": [-671, -474, -280, -110]}, "seebeck_coefficient_by_axis_microvolt_per_K": {"a": {"300 K": [-572, -376, -191, -57], "600 K": [-664, -466, -272, -104], "900 K": [-716, -518, -322, -141]}, "c": {"300 K": [-545, -349, -173, -82], "600 K": [-675, -478, -289, -131], "900 K": [-740, -542, -347, -163]}}, "conductivity_over_relaxation_time_1e18_per_ohm_m_s": {"300 K": [0.042, 0.41, 3.8, 31], "600 K": [0.035, 0.35, 3.4, 31], "900 K": [0.033, 0.33, 3.2, 31]}, "conductivity_over_relaxation_time_by_axis_1e18_per_ohm_m_s": {"a": {"300 K": [0.049, 0.48, 4.6, 36], "600 K": [0.041, 0.41, 4.0, 36], "900 K": [0.038, 0.38, 3.8, 35]}, "c": {"300 K": [0.027, 0.27, 2.3, 20], "600 K": [0.022, 0.21, 2.1, 22], "900 K": [0.022, 0.22, 2.2, 23]}}, "fermi_level_above_the_conduction_band_bottom_eV": {"300 K": [-0.1, -0.04, 0.03, 0.17], "600 K": [-0.27, -0.15, -0.02, 0.16], "900 K": [-0.46, -0.28, -0.09, 0.14]}, "conductivity_mass_in_electron_masses": {"300 K": [0.68, 0.68, 0.74, 0.92], "600 K": [0.81, 0.81, 0.83, 0.9], "900 K": [0.86, 0.86, 0.87, 0.91]}, "seebeck_mass_in_electron_masses": {"300 K": [1.8, 1.8, 1.9, 2.1], "600 K": [1.9, 1.9, 1.9, 2.0], "900 K": [2.0, 2.0, 2.0, 2.0]}, "highest_power_factor_over_relaxation_time_1e10_W_per_m_K2_s": {"300 K": 14, "600 K": 39, "900 K": 67}, "doping_at_that_power_factor_per_cm3": {"300 K": 2e+20, "600 K": 7e+20, "900 K": 1e+21}, "seebeck_coefficient_at_that_power_factor_microvolt_per_K": {"300 K": -148, "600 K": -129, "900 K": -147}, "gap_of_these_bands_eV": 2.79}, "ground_state": {"method": "r²SCAN+rVV10", "program": "dft", "energy_above_hull_meV_per_atom": 66, "magnetic_order": "none"}, "notes_on_the_results": {"notes": ["The bands have a gap of 2.79 eV, against a gap of 2.90 eV without spin–orbit coupling.", "Within 0.3 eV of their bottom, the conduction bands have minima at a point near k = (0.05, 0.15, 0) (4 valleys) and at a point near k = (0.05, 0.13, 0.12) (8 valleys, 0.16 eV higher). Here k is in the reciprocal axes of the conventional cell. Valleys with a barrier of under 15 meV between them count as one.", "The highest power factor is sought among the dopings of 10¹⁷ to 10²¹ per cm³ that give the coefficient the carriers' own sign, and leave the Fermi level within 0.5 eV of the gap. At 900 K it is still rising at one of those limits.", "The remaining notes are on the crystal's structure and ground state.", "Another structure of this formula, one built by analogy with a form of AuAlTe₂, in space group Ibam, lies 65 meV per atom below the crystal."]}, "run_times": {"this_property": ["r²SCAN single point, 2 runs (8 atoms): 6 s (48 k-points) and 10 s (200 k-points) on 4 vCPUs (AMD EPYC).", "r²SCAN single point with band energies, 5 runs (8 atoms, 48 k-points): from 8 s (bands at 25 k-points) to 13 s (bands at 63 k-points) on 4 vCPUs (AMD EPYC), summing to 48 s.", "r²SCAN+SOC single point with band energies, 3 runs (8 atoms, 48 k-points): from 13 s (bands at 35 k-points) to 68 s (bands at 163 k-points) on 16 vCPUs (Intel Xeon), summing to 2.2 min.", "BoltzTraP2, band interpolation and Boltzmann transport (8 atoms, 11 bands, 376 irreducible k-points): 6 s on 4 vCPUs (AMD EPYC).", "BoltzTraP2, band interpolation and search for valleys (8 atoms, 11 bands, 376 irreducible k-points): 4 s on 4 vCPUs (AMD EPYC).", "Together these used 41 vCPU-minutes."]}}